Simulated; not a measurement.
{"series": "Guests making the same hops into vacancies of amorphous W₃₆Si₁₄N₅₀, in which only the guest changes", "guest": "Cu", "host": "amorphous W₃₆Si₁₄N₅₀", "what": "One Cu atom on a site of W, hopping into a vacancy of that site's element beside it. A real glass needn't diffuse by vacancies, which can close up, above all when it's warm.", "method": "Plane-wave PAW DFT in our DFT code, in neutral cells at the host's own lattice, with a Gaussian smearing of 0.1 eV and no vibrational terms. r²SCAN relaxed the atoms to about 0.025 eV/Å, and ran climbing-image elastic bands to 0.06, at the one k-point (¼, ¼, ¼) and without the program's default test that a top has only one unstable direction. Its energies are single points with a search for lower electronic states, on a shifted 2×2×2 mesh, with a smooth cutoff centred on 510 eV, and are extrapolated to no smearing. PBEsol and RPBE have the same structures, scaled to the host's volume in that functional, with no relaxation or search of their own, so a very low barrier can come out negative. They start from r²SCAN's state, or for a foreign guest from V to Ni afresh, with a moment on it.", "search": "The learned potential PET-MAD-S 1.6 tried 24 random vacancies, each with up to three of its nearest like atoms. 24 stayed open at both ends of a hop with a barrier, and each took its easiest such hop. r²SCAN ran 12 of them for the host's own atom, and these are among those that it confirmed. So they aren't a fair sample of all its sites, and probably favour that atom over a guest. A guest starts from that atom's band. The potential also relaxed three bowed paths for it, and r²SCAN ran the lowest that went another way, if that was about as low. Other neighbours' hops, and the vacancy's way back round the guest, weren't tried.", "definitions": "The substitution energy is that of exchanging a host atom for the guest, with both elements as reservoirs. It and the binding count from any lower state to which the host relaxed once its atom was put back (host_settled_by_eV). A vacancy's formation energy is against its own element too. The binding is positive where the guest makes the vacancy cheaper to form. The barrier is the path's top over its start. The activation over the host's own atom is the guest's barrier, less that atom's on the same hop and less the binding. An element's reference is its crystal, relaxed in each functional: face-centred cubic Cu; body-centred cubic W. A rate is (kT/h) exp(−barrier/kT), with that prefactor assumed, for a guest that is already at the start. It ignores the hop back, and so is no rate of diffusion. Neighbours lie within 0.45 Å of the sum of the two covalent radii. Charges and volumes are Bader's, and are null where the program warned of unstable basins at or beside the guest, and for Be, whose charges proved erratic. Moments are Hirshfeld's, and in a host that is otherwise no magnet a small one on the cell alone may be an artefact. atoms_near lists those within 3.6 Å of the guest, by their x, y and z from it in Å. band is at the one k-point, and gives each image's distance of the guest from its start in Å, and its energy in eV. Of the other bands, an unfinished one was usually stopped as too high, so its top is no saddle, and one to no well ends under 0.05 eV below its top. band's_warnings are the program's own codes. estimated_change_at_a_relaxed_volume_eV comes from the pressures and the bulk modulus, and isn't included in any value.", "lab_check": "This sort of host hasn't been checked. In metallic glasses, changes between guests in the main method's mean activation over the host's own atom missed those in measured activation energies of diffusion by 105% of their size.", "known_errors": "Sites differ, and one guest's barriers in one host scatter by a median 60% of their mean. A missed path leaves a barrier too high. Twice as many bowed paths from another seed moved 48 barriers by a mean of 0.000 eV (0.0% of their mean size). Going from the one k-point to the mesh moved 1309 barriers of voids and vacancies by a mean of 0.05 eV (5% of their mean size), and a 3×3×3 mesh then moved 16 voids' barriers by a mean of 0.02 eV (1% of their mean size). VASP's r²SCAN, on the same structures, differed from 23 barriers by a mean of 0.005 eV (0.5% of their mean size). The test of a top's order left 13 voids' barriers unchanged, 12 of them in metallic glasses. Three more, in trial cells of nitrides, gave no comparison, as the repeat found a lower start. No larger cell was tried.", "the_host": {"cells": "3 periodic cells with no surface, chosen from four or five for a low energy and no strong Bragg peak, though so small a cell can be partly ordered or demixed. Learned potentials quenched them from the melt (NEP89, under 1 GPa, at about 100 K/ps; PET-MAD-S 1.6 at about 200 K/ps), with springs to keep hot anions from pairing. The learned PET-MAD-S 1.6 annealed each briefly and kept whichever of 410 or more local disturbances, swaps of unlike atoms among them, lowered it, and r²SCAN relaxed it to about zero stress. Such a glass can still settle further, and a deposited film can be more porous, less pure or crystalline.", "atoms_in_a_cell": {"N": 56, "Si": 16, "W": 40}, "in_r²SCAN_without_spin": {"density_g_cm3": 10.64, "one_cell's_rough_bulk_modulus_GPa": 210, "states_at_the_Fermi_level_per_eV_and_atom": 0.23}}, "over_the_hops": {"on_W_sites": {"substitution_energy_eV": {"count": 4, "mean": {"r²SCAN": 0.22, "PBEsol": 0.45, "RPBE": 0.24}, "r²SCAN's_range": [-0.29, 0.64], "r²SCAN's_standard_error": 0.2, "methods'_agreement_beyond_0.05_eV": {"on_each_member's_sign": {"agree": 4, "disagree": 0}, "on_each_pair's_order": {"agree": 6, "disagree": 0}}}, "barrier_eV": {"count": 2, "mean": {"r²SCAN": 0.34, "PBEsol": 0.29, "RPBE": 0.35}, "r²SCAN's_range": [0.11, 0.58], "r²SCAN's_standard_error": 0.24, "methods'_agreement_beyond_0.05_eV": {"on_each_member's_sign": {"agree": 2, "disagree": 0}, "on_each_pair's_order": {"agree": 1, "disagree": 0}}}, "activation_over_the_host's_own_atom_eV": null}}, "hops": [{"hop": 1, "cell": 1, "between_sites_of": "W", "no_barrier": "From both sites the guest relaxed to within 1 Å of one place, so it makes no hop between them.", "substitution_energy_eV": {"r²SCAN": -0.29, "PBEsol": -0.07, "RPBE": -0.35}, "in_r²SCAN": {"with_no_vacancy": {"distance_from_the_site_Å": 0.3, "neighbours": {"N": {"count": 1, "shortest_Å": 2.04, "mean_Å": 2.04}, "Si": {"count": 2, "shortest_Å": 2.5, "mean_Å": 2.65}, "W": {"count": 4, "shortest_Å": 2.45, "mean_Å": 2.63}}, "charge_e": 0.11, "volume_Å³": 13.3, "moment_μB": 0.0}, "at_the_start": {"neighbours": {"N": {"count": 1, "shortest_Å": 2.13, "mean_Å": 2.13}, "Si": {"count": 2, "shortest_Å": 2.37, "mean_Å": 2.6}, "W": {"count": 4, "shortest_Å": 2.77, "mean_Å": 2.95}}, "charge_e": 0.18, "volume_Å³": 16.3, "moment_μB": 0.0, "atoms_near": "N -0.93 -1.92 0.01; Si 0.46 1.95 1.27; W -2.65 -0.82 0.01; Si 0.56 -0.38 -2.75; W 2.44 -0.92 -1.19; N 2.55 -1.03 0.85; W 0.53 -2.59 -1.23; Si 2.28 1.59 -1.43; N 1.68 1.28 2.36; N -2.46 -0.56 1.99; W -2.21 1.41 1.89; N 0.66 3.31 0.37; N -2.38 -1.18 -2.12; N 1.08 2.27 -2.44; Si 2.93 0.11 2.05"}}}, {"hop": 2, "cell": 1, "between_sites_of": "W", "no_barrier": "The guest hardly rests at its start, as its path rises by under 0.05 eV, on the band or in the single points.", "no_binding": "The pair falls from its start with hardly any barrier, so that is no resting place.", "substitution_energy_eV": {"r²SCAN": 0.64, "PBEsol": 1.05, "RPBE": 0.65}, "in_r²SCAN": {"with_no_vacancy": {"distance_from_the_site_Å": 0.5, "neighbours": {"N": {"count": 3, "shortest_Å": 1.99, "mean_Å": 2.02}, "W": {"count": 5, "shortest_Å": 2.84, "mean_Å": 3.11}}, "charge_e": 0.68, "volume_Å³": 11.8, "moment_μB": 0.0}, "at_the_start": {"neighbours": {"N": {"count": 4, "shortest_Å": 2.01, "mean_Å": 2.05}, "Si": {"count": 1, "shortest_Å": 2.76, "mean_Å": 2.76}, "W": {"count": 5, "shortest_Å": 2.86, "mean_Å": 3.11}}, "charge_e": 0.75, "volume_Å³": 10.9, "moment_μB": 0.0, "cell's_moment_μB": 0.4}}}, {"hop": 3, "cell": 2, "between_sites_of": "W", "no_binding": "Beside the vacancy the guest led to an arrangement that is lower for the host's own atom too, and that gain would count as binding.", "doubts": ["Some of these results are doubtful; see the notes after them."], "barrier_eV": {"r²SCAN": 0.11, "PBEsol": 0.07, "RPBE": 0.08}, "end_over_start_eV": {"r²SCAN": -0.21, "PBEsol": -0.14, "RPBE": -0.12}, "substitution_energy_eV": {"r²SCAN": 0.4, "PBEsol": 0.54, "RPBE": 0.52}, "log10_of_the_hop's_rate_per_s": {"100 °C": {"r²SCAN": 11.5, "PBEsol": 12.0, "RPBE": 11.8, "spread": 0.5}, "400 °C": {"r²SCAN": 12.4, "PBEsol": 12.7, "RPBE": 12.5, "spread": 0.3}}, "host_settled_by_eV": {"r²SCAN": 0.35}, "in_r²SCAN": {"with_no_vacancy": {"distance_from_the_site_Å": 0.4, "neighbours": {"N": {"count": 3, "shortest_Å": 2.08, "mean_Å": 2.14}, "Si": {"count": 2, "shortest_Å": 2.34, "mean_Å": 2.47}, "W": {"count": 5, "shortest_Å": 2.67, "mean_Å": 2.92}}, "charge_e": 0.33, "volume_Å³": 11.5, "moment_μB": 0.0}, "at_the_start": {"neighbours": {"N": {"count": 3, "shortest_Å": 1.98, "mean_Å": 2.16}, "Si": {"count": 2, "shortest_Å": 2.34, "mean_Å": 2.51}, "W": {"count": 3, "shortest_Å": 2.6, "mean_Å": 2.9}}, "charge_e": null, "moment_μB": 0.0, "atoms_near": "N 1.31 -1.09 1.02; N -0.07 -1.57 -1.44; Si -1.13 1.90 0.78; N 0.20 0.97 -2.14; W -2.38 -0.41 0.97; Si 0.81 -0.60 -2.49; W 0.26 2.68 -1.28; Si -1.72 -1.86 -1.63; N 1.47 1.45 2.21; N -2.23 -2.17 0.06; W 2.69 -1.52 -0.35; W 1.93 2.68 0.79; W 2.91 0.05 1.92; N 2.56 -0.70 -2.26; N -2.60 -0.37 -2.38"}, "at_the_top": {"neighbours": {"N": {"count": 2, "shortest_Å": 1.9, "mean_Å": 2.17}, "Si": {"count": 1, "shortest_Å": 2.24, "mean_Å": 2.24}, "W": {"count": 5, "shortest_Å": 2.75, "mean_Å": 2.96}}, "charge_e": 0.31, "volume_Å³": 13.2, "moment_μB": 0.0, "atoms_near": "N 1.08 -1.45 0.60; Si -1.48 1.66 0.32; N 1.21 1.13 1.79; N -0.07 0.59 -2.52; W -2.59 -0.72 0.55; N -0.22 -2.07 -1.94; W 0.03 2.32 -1.70; W 1.73 2.31 0.35; Si 0.57 -0.96 -2.88; W 2.70 -0.30 1.52; W 2.42 -1.87 -0.79; N 2.09 2.14 -1.71; N -2.42 -2.49 -0.34; Si -1.88 -2.22 -2.03"}, "moving_most_across_the_top": "the guest", "at_the_end": {"neighbours": {"N": {"count": 2, "shortest_Å": 1.96, "mean_Å": 1.96}, "Si": {"count": 1, "shortest_Å": 2.25, "mean_Å": 2.25}, "W": {"count": 5, "shortest_Å": 2.57, "mean_Å": 3.03}}, "charge_e": 0.28, "volume_Å³": 14.2, "moment_μB": 0.0}, "jump_Å": 1.5, "neighbours_left_behind": 5, "other_atoms_that_moved_over_1_Å": [], "band": [[0.0, 0.0], [0.0, 0.0], [0.0, -0.04], [0.3, 0.05], [0.6, 0.12], [0.9, 0.04], [1.2, -0.14], [1.5, -0.21]], "band's_warnings": ["neb_end_point"], "moved_with_spin": false, "rise_in_the_cell's_pressure_from_start_to_top_GPa": -0.26, "estimated_change_at_a_relaxed_volume_eV": {"barrier": 0.01}}, "notes_on_the_results": {"doubts": ["The host settled by 0.3 eV around this guest, so its cell is no longer quite the one that other guests met.", "At the end, the guest lies over 1 Å from its place in the hop of the host's own atom."]}}, {"hop": 4, "cell": 3, "between_sites_of": "W", "no_binding": "Beside the vacancy the guest led to an arrangement that is lower for the host's own atom too, and that gain would count as binding.", "barrier_eV": {"r²SCAN": 0.58, "PBEsol": 0.51, "RPBE": 0.61}, "end_over_start_eV": {"r²SCAN": 0.51, "PBEsol": 0.46}, "substitution_energy_eV": {"r²SCAN": 0.11, "PBEsol": 0.26, "RPBE": 0.12}, "log10_of_the_hop's_rate_per_s": {"100 °C": {"r²SCAN": 5.1, "PBEsol": 6.0, "RPBE": 4.6, "spread": 1.4}, "400 °C": {"r²SCAN": 8.8, "PBEsol": 9.3, "RPBE": 8.6, "spread": 0.7}}, "host_settled_by_eV": {"r²SCAN": 0.08}, "in_r²SCAN": {"with_no_vacancy": {"distance_from_the_site_Å": 0.5, "neighbours": {"N": {"count": 2, "shortest_Å": 1.99, "mean_Å": 2.05}, "Si": {"count": 1, "shortest_Å": 2.36, "mean_Å": 2.36}, "W": {"count": 5, "shortest_Å": 2.61, "mean_Å": 2.8}}, "charge_e": 0.23, "volume_Å³": 12.4, "moment_μB": 0.0}, "at_the_start": {"neighbours": {"N": {"count": 4, "shortest_Å": 1.99, "mean_Å": 2.12}, "Si": {"count": 1, "shortest_Å": 2.72, "mean_Å": 2.72}, "W": {"count": 4, "shortest_Å": 2.75, "mean_Å": 2.95}}, "charge_e": 0.68, "volume_Å³": 10.9, "moment_μB": 0.0, "cell's_moment_μB": 1.4, "atoms_near": "N 0.34 1.82 0.71; N -0.08 0.20 -1.99; N 1.84 -0.80 0.19; N -0.05 -1.33 2.08; Si -1.11 -2.48 0.08; W -1.96 0.71 -1.79; W 1.14 -2.38 0.92; Si -1.07 2.71 0.61; W -1.62 -0.18 2.58; Si 0.93 -0.85 -2.85; W -3.03 -1.04 -0.10; Si 1.80 2.61 0.70; Si 3.13 -0.78 -0.91; N -2.25 1.93 1.67"}, "at_the_top": {"neighbours": {"N": {"count": 4, "shortest_Å": 1.97, "mean_Å": 2.09}, "Si": {"count": 1, "shortest_Å": 2.77, "mean_Å": 2.77}, "W": {"count": 3, "shortest_Å": 2.76, "mean_Å": 2.83}}, "charge_e": 0.71, "volume_Å³": 11.0, "moment_μB": 0.0, "atoms_near": "N -0.62 1.50 -1.11; N 0.90 -0.61 1.76; N 0.85 -1.06 -1.62; N -1.28 -1.78 -0.11; N 2.04 1.46 -0.40; W -2.64 -0.48 0.63; Si 0.80 2.36 -1.19; W -0.61 0.28 2.73; W 0.19 -2.71 -1.08; N -1.86 -1.26 2.39; N -2.38 1.06 2.09; N 0.90 2.07 2.49; Si -2.06 2.33 -1.29; Si 1.95 2.53 1.10; W 2.95 -0.59 1.95"}, "moving_most_across_the_top": "N, 2.2 Å from the guest", "at_the_end": {"neighbours": {"N": {"count": 4, "shortest_Å": 1.96, "mean_Å": 2.12}, "Si": {"count": 1, "shortest_Å": 2.69, "mean_Å": 2.69}, "W": {"count": 3, "shortest_Å": 2.75, "mean_Å": 2.88}}, "volume_Å³": 11.3, "moment_μB": 0.0}, "jump_Å": 2.31, "neighbours_left_behind": 5, "other_atoms_that_moved_over_1_Å": [], "band": [[0.0, 0.0], [0.4, 0.26], [1.0, 0.44], [1.5, 0.39], [2.0, 0.51], [2.2, 0.56], [2.3, 0.49]], "moved_with_spin": false, "rise_in_the_cell's_pressure_from_start_to_top_GPa": -0.47, "estimated_change_at_a_relaxed_volume_eV": {"barrier": -0.01}}}], "run_times": ["r²SCAN relaxations and elastic bands in our DFT code, for a hop into a vacancy, 8 runs (111 atoms): 18 to 65 s each on one H200.", "searches for lower electronic states, and single points in r²SCAN, PBEsol and RPBE, in our DFT code, 16 runs (111 to 112 atoms): 33 to 115 s each on one H200.", "a search for paths on the learned potential PET-MAD-S 1.6, 4 runs (111 atoms): 321 to 459 s each on 4 vCPUs (AMD EPYC, Intel Xeon).", "r²SCAN relaxations in our DFT code, of a guest on the host's site, 4 runs (112 atoms): 78 to 144 s each on 8 vCPUs (AMD EPYC).", "r²SCAN relaxation of an element's crystal in our DFT code, 2 runs (1 atoms): 9 s each on 8 vCPUs (AMD EPYC).", "PBEsol relaxation of an element's crystal in our DFT code, 2 runs (1 atoms): 7 s each on 8 vCPUs (AMD EPYC).", "RPBE relaxation of an element's crystal in our DFT code, 2 runs (1 atoms): 8 s each on 8 vCPUs (AMD EPYC).", "searches for lower electronic states, and single points in r²SCAN, PBEsol and RPBE, in our DFT code (112 atoms): 33 s on one H100."]}